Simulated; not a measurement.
{"formula": "Mg2Si", "space_group": "Fm-3m", "property": "sound speeds, the Debye temperature, and rough estimates of the thermal conductivity", "method": {"name": "Christoffel's equation for sound, starting from the crystal as relaxed in MS2", "program": "VASP 6.6.1", "run_in": "MS2", "by_quantity": ["Debye temperature, longitudinal speed of sound, transverse speed of sound: MS2, from the elastic constants"], "in_general": "The elastic constants, from strained cells in the ground state's own method, give the speeds and the Debye temperature. Cahill's model gives the conductivity of a glass, and Slack's formula a rough one for the crystal, with no scattering calculated and the anharmonicity guessed from Poisson's ratio. In our test on 51 measured crystals, with r²SCAN's elastic constants, Slack's was typically off by a factor of 2.6, either way. The ground state's own program gives the stresses. Our own scripts fit the elastic constants to them, and apply the published formulas."}, "values": {"longitudinal_sound_speed_of_a_polycrystal_in_km/s": 7.96, "shear_sound_speed_of_a_polycrystal_in_km/s": 5.02, "Debye_mean_of_the_sound_speeds_in_km/s": 5.53, "highest_sound_speed_in_any_direction_in_km/s": 7.97, "lowest_sound_speed_in_any_direction_in_km/s": 5.02, "acoustic_impedance_of_a_polycrystal_in_MRayl": 16.1, "Debye_temperature_from_the_elastic_constants_in_K": 597, "least_lattice_thermal_conductivity_at_300_K_by_Cahill's_model_in_W/(m_K)": 1.07, "lattice_thermal_conductivity_at_300_K_by_Slack's_formula_in_W/(m_K)": 57.9}, "structure": {"cell": {"a": 6.312}, "sites": [["Mg", "8c", 0.25, 0.25, 0.25], ["Si", "4a", 0, 0, 0]], "relaxed_in": "MS2", "starting_structure": "a measured one from the Crystallography Open Database"}, "notes_on_the_results": {"notes": ["Sound, from the elastic constants by VASP's MS2: in a polycrystal 7.96 km/s lengthwise and 5.02 in shear, from a bulk modulus of 60.3 GPa, a shear modulus of 51.1 GPa and a density of 2.03 g/cm³. Its acoustic impedance is 16.1 MRayl.", "The three waves' speeds in km/s are 7.97, 5.02 and 5.02 along a. Over all directions they range from 5.02 to 7.97.", "Debye temperature: 597 K, from a mean speed of 5.53 km/s, which is over the single crystal's directions and weights the slowest waves most.", "Cahill's model gives 1.07 W/(m K) at 300 K for the conductivity that its lattice would have as a glass, which is roughly the least that it could have.", "Slack's formula gives 58 W/(m K) at 300 K, for 3 atoms in the primitive cell and a Grüneisen parameter of 1.18, which is only guessed from Poisson's ratio, 0.17. No scattering of phonons was calculated."]}, "run_times": {"this_calculation": ["The learned potential PET-OMat, finite-difference Hessian to precondition DFT's relaxation, 2 runs (3 atoms): 10 s each on 4 vCPUs (AMD EPYC).", "VASP, MS2 relaxation in a fixed cell for the elastic constants, 2 runs (3 atoms, 9×9×9 k-mesh, 2 steps): 30 to 37 s each on 16 vCPUs.", "Together these used 19 vCPU-minutes."]}}